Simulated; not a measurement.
{"material": "Os on CdTe(001)", "family": "semiconductors under one contact", "design": {"semiconductor": "CdTe", "face": "(001)", "contact": "Os"}, "name": "Os on CdTe(001)", "semiconductor": "CdTe", "semiconductor_face": "(001)", "contact": "Os", "contact_structure": "hcp", "contact_space_group": "P6_3/mmc", "spin": "none, so any magnetic order is left out", "terminating_element": null, "segregated_element": null, "method": "Periodic cells of alternating semiconductor and contact, each with two interfaces and its own orientation of the contact, which takes the strain. The learned potential PET-MAD chose each cell's endings and arrangement. Our DFT code then relaxed all but the semiconductor's middle in r²SCAN (PAW, 480 eV). A barrier joins r²SCAN's Fermi level to the bulk's HSE06 band edges through the electrostatic potential in that middle, with spin–orbit coupling in the valence edge. It and the interface energy are means of the cell's two interfaces. The interface energy is against the bulk semiconductor and the strained contact, whose strain energy is the learned potential's, at the chemical potentials given, and against the pure element for any added atoms. A relaxation has settled once its forces are under 0.12 eV/Å and the next step promises under 0.03 eV, or once they are under 0.35 eV/Å and two steps have gained under 0.03 eV.", "check_against_measurements": {"summary": "The calculated electron barriers were compared with 84 published values, for cleanly laid metals and a few silicides on 16 semiconductors, and their difference between two semiconductors under one contact was 0.42 eV off (root mean square), or 0.38 eV without two partly finished cases. Diamond, SiC, GaN and ZnO were then set aside, as their barriers had been 0.6 to 1.2 eV off in separate checks of changing the contact, and on the other eleven it was 0.30 eV off, against 0.58 eV for predicting none, with barriers that were 0.16 eV too low on average, and nearly 0.4 eV on ZnS, ZnTe and CdTe. The difference between two contacts on one III–V crystal was worse than predicting none, and so was that between two nitrides or other such compounds on Si or Ge. On Ge, counting a later comparison, six of the seven contacts that were calculated under 0.35 eV measure 0.49 to 0.60. The ordered alloys, InAs, GaSb, AlSb, AlP, BP, BAs, BeTe, CdSe, the polar faces of CdS, compound contacts on any of these but Si and Ge, hole barriers, interface energies and the effect of changing the face are unchecked.", "properties": {"electron barrier": {"bar": "missed, with an error in a change of 0.42 eV, against a bar of 0.40 and 1.50 for predicting no change, once two partly finished cases are counted", "least_change_taken_as_resolved": "0.45 eV"}}, "failed": {"a barrier's change between two contacts on one III–V crystal": "an error in a change of 0.22 eV, against a bar of 0.40 and 0.17 for predicting no change", "a barrier's change between two nitrides or other such compounds on Si or Ge": "an error in a change of 0.36 eV, against a bar of 0.40 and 0.26 for predicting no change"}}, "notes": ["with one cell, the barrier is that of the arrangement found, and another search could give a different one", "every interface is clean and at 0 K; the search lets the outer 3 to 4 Å of each crystal mix, which for a reactive metal can take up most or all of the contact, as that may be only 11 Å thick", "the search is short and can miss the lowest arrangement, and the barriers have no image lowering or band bending", "the k-mesh is shifted to leave out the zone's centre, so states at a band's very edge aren't sampled; a negative barrier means that the Fermi level lies in the band, and its size is rough", "VASP supplied the band edges' small steps from the k-mesh to the true extrema, and the spin–orbit shift"], "caution": "Some of these results are doubtful; see the notes after them.", "electron_barrier_eV": 0.53, "hole_barrier_eV": 0.72, "hse06_band_gap_eV": 1.24, "interface_energy_J_per_m2": 2.46, "values_are": "means over the cells", "cells_without_a_result": 0, "barrier_standard_error_eV": 0.14, "barrier_standard_error_is": "from the 0.14 eV by which such a contact's cells usually scatter", "chemical_potentials_against_the_elements_eV": {"Cd": -0.57, "Te": -0.57, "Os": 0.0}, "cells": [{"contact_face": "(10-11)", "contact_strains_percent": [5.3, -5.3], "area_angstrom2": 107.6, "formula": "Cd35Os109Te40", "electron_barrier_eV": 0.53, "hole_barrier_eV": 0.72, "interface_energy_J_per_m2": 2.46, "rough_electron_barriers_at_the_semiconductors_upper_and_lower_faces_from_the_field_in_its_middle_eV": [0.46, 0.59], "k_mesh": [4, 4, 1], "largest_force_eV_per_angstrom": 0.045, "relaxation_settled": true, "thickest_mixed_layer_angstrom": 0.0, "contact_atoms": 109, "contact_atoms_over_3.6_angstrom_from_the_semiconductors": 75, "structure_from_the_learned_potential": {"lattice_angstrom": [[4.639, 9.278, 0.0], [-9.278, 4.639, 0.0], [3.033, 1.721, 38.158]], "species": ["Os", "Os", "Os", "Os", "Os", "Os", "Os", "Os", "Os", "Os", "Os", "Os", "Os", "Os", "Os", "Os", "Os", "Os", "Os", "Os", "Os", "Os", "Os", "Os", "Os", "Os", "Os", "Os", "Os", "Os", "Te", "Te", "Te", "Te", "Te", "Cd", "Cd", "Cd", "Cd", "Cd", "Te", "Te", "Te", "Te", "Te", "Cd", "Cd", "Cd", "Cd", "Cd", "Te", "Te", "Te", "Te", "Te", "Cd", "Cd", "Cd", "Cd", "Cd", "Te", "Te", "Te", "Te", "Te", "Cd", "Cd", "Cd", "Cd", "Cd", "Te", "Te", "Te", "Te", "Te", "Cd", "Cd", "Cd", "Cd", "Cd", "Te", "Te", "Te", "Te", "Te", "Cd", "Cd", "Cd", "Cd", "Cd", "Te", "Te", "Te", "Te", "Te", "Cd", "Cd", "Cd", "Cd", "Te", "Cd", "Te", "Te", "Te", "Te", "Os", "Os", "Os", "Os", "Os", "Os", "Os", "Os", "Os", "Os", "Os", "Os", "Os", "Os", "Os", "Os", "Os", "Os", "Os", "Os", "Os", "Os", "Os", "Os", "Os", "Os", "Os", "Os", "Os", "Os", "Os", "Os", "Os", "Os", "Os", "Os", "Os", "Os", "Os", "Os", "Os", "Os", "Os", "Os", "Os", "Os", "Os", "Os", "Os", "Os", "Os", "Os", "Os", "Os", "Os", "Os", "Os", "Os", "Os", "Os", "Os", "Os", "Os", "Os", "Os", "Os", "Os", "Os", "Os", "Os", "Os", "Os", "Os", "Os", "Os", "Os", "Os", "Os", "Os"], "cartesian_positions_angstrom": [[3.406, 9.06, -15.084], [1.12, 10.173, -15.038], [-1.223, 11.33, -15.026], [-3.563, 12.487, -15.027], [-0.07, 4.941, -15.026], [-2.386, 6.126, -15.018], [-7.026, 8.426, -15.004], [-4.709, 7.273, -14.978], [2.13, 6.49, -14.763], [-1.322, 2.497, -14.747], [-0.154, 7.606, -14.747], [-3.609, 3.647, -14.719], [-4.785, 9.999, -14.696], [-2.462, 8.84, -14.657], [-8.283, 5.932, -14.649], [-5.98, 4.741, -14.635], [-0.482, 9.654, -13.096], [-5.321, 12.066, -13.042], [-2.89, 10.93, -12.998], [-4.054, 5.635, -12.989], [0.533, 3.308, -13.001], [-6.391, 6.798, -12.936], [-1.681, 4.622, -12.929], [-0.929, 0.86, -12.738], [0.485, 6.023, -12.724], [-5.142, 3.008, -12.709], [-6.479, 9.583, -12.717], [-4.154, 8.404, -12.678], [-1.802, 7.205, -12.68], [-7.79, 4.299, -12.658], [1.65, 8.42, -11.794], [-2.69, 2.606, -11.57], [-2.093, 9.323, -10.965], [-5.87, 4.764, -10.948], [-7.235, 8.037, -10.748], [-4.947, 10.591, -10.636], [-3.418, 6.505, -10.387], [-0.636, 4.885, -10.228], [0.073, 0.301, -10.148], [0.412, 9.229, -9.138], [-4.59, 11.953, -8.282], [-0.178, 2.475, -8.26], [0.014, 6.706, -8.103], [-4.611, 2.496, -8.239], [-4.59, 7.47, -8.107], [2.458, 6.933, -6.547], [-2.385, 2.314, -6.515], [-2.365, 6.948, -6.504], [-2.24, 11.572, -6.581], [-7.052, 6.938, -6.65], [2.32, 9.278, -4.92], [-2.32, 4.639, -4.92], [-2.32, 9.278, -4.92], [-6.959, 4.639, -4.92], [-6.959, 9.278, -4.92], [-4.639, 9.278, -3.28], [0.0, 0.0, -3.28], [0.0, 4.639, -3.28], [0.0, 9.278, -3.28], [-4.639, 4.639, -3.28], [-4.639, 11.598, -1.64], [0.0, 2.32, -1.64], [0.0, 6.959, -1.64], [0.0, 11.598, -1.64], [-4.639, 6.959, -1.64], [-2.32, 6.959, 0.0], [-2.32, 11.598, 0.0], [-6.959, 6.959, 0.0], [2.32, 6.959, 0.0], [-2.32, 2.32, 0.0], [-2.32, 9.278, 1.64], [-6.959, 4.639, 1.64], [-6.959, 9.278, 1.64], [2.32, 9.278, 1.64], [-2.32, 4.639, 1.64], [0.0, 4.639, 3.28], [0.0, 9.278, 3.28], [-4.639, 4.639, 3.28], [-4.639, 9.278, 3.28], [0.0, 0.0, 3.28], [0.0, 6.959, 4.92], [0.0, 11.598, 4.92], [-4.639, 6.959, 4.92], [-4.639, 11.598, 4.92], [0.0, 2.32, 4.92], [-7.014, 7.043, 6.666], [2.321, 6.94, 6.561], [-2.295, 2.32, 6.574], [-2.338, 6.715, 6.509], [-2.345, 11.836, 6.492], [-2.697, 9.276, 7.904], [2.612, 9.274, 8.205], [-6.854, 9.366, 8.28], [-6.578, 4.639, 8.29], [-1.844, 4.604, 8.315], [-0.04, 9.331, 8.377], [-3.698, 4.934, 10.278], [0.493, 4.732, 10.341], [-3.051, 12.681, 10.526], [-5.473, 7.307, 10.697], [-3.37, 9.523, 10.608], [-0.169, 11.442, 10.82], [0.154, 1.489, 11.066], [-0.632, 7.761, 11.073], [3.065, 6.904, 11.686], [-1.256, 9.827, 12.725], [-4.713, 5.721, 12.76], [-7.068, 6.891, 12.755], [-0.168, 3.478, 12.792], [-3.729, 11.09, 12.758], [1.263, 8.602, 12.812], [-2.406, 4.595, 12.847], [-4.842, 8.476, 13.043], [2.053, 4.88, 13.062], [-6.001, 3.249, 13.052], [-2.504, 7.308, 13.077], [-0.176, 6.122, 13.115], [-8.31, 4.454, 13.132], [-3.63, 2.067, 13.142], [-1.352, 0.95, 13.172], [-2.943, 9.372, 14.723], [-6.42, 5.284, 14.743], [-0.618, 8.209, 14.744], [-4.109, 4.114, 14.791], [-1.787, 2.947, 14.82], [0.546, 1.831, 14.827], [-5.291, 10.482, 14.801], [1.692, 6.996, 14.833], [-4.192, 6.848, 15.075], [-0.718, 10.913, 15.089], [3.935, 8.607, 15.112], [-6.516, 7.992, 15.099], [-1.876, 5.691, 15.105], [-3.052, 12.06, 15.098], [0.44, 4.513, 15.147], [1.591, 9.7, 15.159], [2.298, 5.323, 16.912], [-8.14, 4.752, 16.881], [-0.012, 6.51, 16.87], [-1.187, 1.268, 16.901], [-2.341, 7.663, 16.875], [-3.502, 2.444, 16.904], [-4.657, 8.834, 16.852], [-5.818, 3.601, 16.888], [1.044, 2.819, 17.233], [-4.757, 11.519, 17.216], [-1.283, 3.984, 17.226], [2.201, 8.034, 17.241], [-3.598, 5.148, 17.22], [-0.126, 9.204, 17.206], [-5.915, 6.297, 17.2], [-2.439, 10.359, 17.198], [0.589, 4.833, 18.95], [4.073, 8.878, 18.954], [-1.732, 5.986, 18.967], [1.745, 10.042, 18.964], [-4.045, 7.146, 18.956], [-0.572, 11.2, 18.953], [-6.359, 8.296, 18.961], [-2.887, 12.353, 18.954], [-0.665, 2.315, 19.289], [2.819, 6.369, 19.295], [-2.985, 3.477, 19.301], [0.487, 7.539, 19.288], [-5.302, 4.634, 19.293], [-1.828, 8.687, 19.296], [-7.618, 5.788, 19.282], [-4.14, 9.843, 19.282], [-1.115, 4.29, 21.053], [2.364, 8.372, 21.012], [-3.438, 5.472, 21.052], [0.046, 9.537, 21.056], [-5.764, 6.622, 21.055], [-2.278, 10.681, 21.041], [1.219, 3.179, 20.983], [-4.592, 11.847, 21.018], [-2.367, 1.8, 21.373], [1.111, 5.883, 21.337], [-4.698, 2.944, 21.351], [-1.225, 6.991, 21.395], [-7.013, 4.113, 21.357], [-3.536, 8.165, 21.382], [-0.046, 0.658, 21.349], [-5.858, 9.328, 21.377]]}, "structure_relaxed_in_r2scan": {"lattice_angstrom": [[4.639, 9.278, 0.0], [-9.278, 4.639, 0.0], [3.023, 1.698, 38.172]], "species": ["Os", "Os", "Os", "Os", "Os", "Os", "Os", "Os", "Os", "Os", "Os", "Os", "Os", "Os", "Os", "Os", "Os", "Os", "Os", "Os", "Os", "Os", "Os", "Os", "Os", "Os", "Os", "Os", "Os", "Os", "Te", "Te", "Te", "Te", "Te", "Cd", "Cd", "Cd", "Cd", "Cd", "Te", "Te", "Te", "Te", "Te", "Cd", "Cd", "Cd", "Cd", "Cd", "Te", "Te", "Te", "Te", "Te", "Cd", "Cd", "Cd", "Cd", "Cd", "Te", "Te", "Te", "Te", "Te", "Cd", "Cd", "Cd", "Cd", "Cd", "Te", "Te", "Te", "Te", "Te", "Cd", "Cd", "Cd", "Cd", "Cd", "Te", "Te", "Te", "Te", "Te", "Cd", "Cd", "Cd", "Cd", "Cd", "Te", "Te", "Te", "Te", "Te", "Cd", "Cd", "Cd", "Cd", "Te", "Cd", "Te", "Te", "Te", "Te", "Os", "Os", "Os", "Os", "Os", "Os", "Os", "Os", "Os", "Os", "Os", "Os", "Os", "Os", "Os", "Os", "Os", "Os", "Os", "Os", "Os", "Os", "Os", "Os", "Os", "Os", "Os", "Os", "Os", "Os", "Os", "Os", "Os", "Os", "Os", "Os", "Os", "Os", "Os", "Os", "Os", "Os", "Os", "Os", "Os", "Os", "Os", "Os", "Os", "Os", "Os", "Os", "Os", "Os", "Os", "Os", "Os", "Os", "Os", "Os", "Os", "Os", "Os", "Os", "Os", "Os", "Os", "Os", "Os", "Os", "Os", "Os", "Os", "Os", "Os", "Os", "Os", "Os", "Os"], "cartesian_positions_angstrom": [[3.409, 9.073, -15.128], [1.11, 10.176, -15.084], [-1.217, 11.339, -15.037], [-3.568, 12.477, -15.073], [-0.059, 4.969, -15.048], [-2.384, 6.12, -15.04], [-7.022, 8.426, -15.046], [-4.711, 7.263, -15.013], [2.144, 6.491, -14.805], [-1.316, 2.524, -14.753], [-0.125, 7.645, -14.739], [-3.602, 3.672, -14.714], [-4.758, 10.023, -14.703], [-2.445, 8.855, -14.667], [-8.249, 5.988, -14.656], [-5.968, 4.785, -14.631], [-0.488, 9.681, -13.098], [-5.343, 12.089, -13.058], [-2.896, 10.945, -13.012], [-4.052, 5.639, -12.999], [0.538, 3.291, -13.012], [-6.384, 6.82, -12.944], [-1.659, 4.653, -12.927], [-0.973, 0.849, -12.77], [0.514, 6.054, -12.753], [-5.182, 3.077, -12.727], [-6.478, 9.567, -12.77], [-4.139, 8.404, -12.727], [-1.809, 7.235, -12.71], [-7.798, 4.305, -12.684], [1.652, 8.441, -11.737], [-2.707, 2.638, -11.601], [-2.082, 9.365, -10.952], [-5.901, 4.817, -10.915], [-7.279, 8.146, -10.752], [-4.902, 10.635, -10.694], [-3.498, 6.596, -10.427], [-0.69, 4.991, -10.298], [0.084, 0.326, -10.192], [0.395, 9.205, -9.051], [-4.62, 11.97, -8.284], [-0.169, 2.476, -8.262], [-0.005, 6.669, -8.069], [-4.609, 2.497, -8.218], [-4.61, 7.54, -8.088], [2.46, 6.93, -6.537], [-2.374, 2.309, -6.522], [-2.404, 6.946, -6.508], [-2.264, 11.574, -6.59], [-7.057, 6.926, -6.664], [2.32, 9.278, -4.92], [-2.32, 4.639, -4.92], [-2.32, 9.278, -4.92], [-6.959, 4.639, -4.92], [-6.959, 9.278, -4.92], [-4.639, 9.278, -3.28], [0.0, 0.0, -3.28], [0.0, 4.639, -3.28], [0.0, 9.278, -3.28], [-4.639, 4.639, -3.28], [-4.639, 11.598, -1.64], [0.0, 2.32, -1.64], [0.0, 6.959, -1.64], [0.0, 11.598, -1.64], [-4.639, 6.959, -1.64], [-2.32, 6.959, 0.0], [-2.32, 11.598, 0.0], [-6.959, 6.959, 0.0], [2.32, 6.959, 0.0], [-2.32, 2.32, 0.0], [-2.32, 9.278, 1.64], [-6.959, 4.639, 1.64], [-6.959, 9.278, 1.64], [2.32, 9.278, 1.64], [-2.32, 4.639, 1.64], [0.0, 4.639, 3.28], [0.0, 9.278, 3.28], [-4.639, 4.639, 3.28], [-4.639, 9.278, 3.28], [0.0, 0.0, 3.28], [0.0, 6.959, 4.92], [0.0, 11.598, 4.92], [-4.639, 6.959, 4.92], [-4.639, 11.598, 4.92], [0.0, 2.32, 4.92], [-7.019, 7.041, 6.675], [2.316, 6.96, 6.569], [-2.3, 2.318, 6.577], [-2.343, 6.734, 6.514], [-2.348, 11.813, 6.496], [-2.718, 9.277, 7.921], [2.615, 9.28, 8.201], [-6.824, 9.368, 8.272], [-6.555, 4.622, 8.26], [-1.816, 4.618, 8.291], [-0.045, 9.318, 8.338], [-3.604, 4.921, 10.334], [0.564, 4.761, 10.396], [-3.011, 12.694, 10.552], [-5.45, 7.281, 10.723], [-3.362, 9.51, 10.653], [-0.176, 11.424, 10.831], [0.142, 1.483, 11.077], [-0.646, 7.73, 11.058], [3.079, 6.919, 11.69], [-1.256, 9.841, 12.744], [-4.696, 5.752, 12.799], [-7.057, 6.91, 12.798], [-0.142, 3.497, 12.814], [-3.729, 11.116, 12.789], [1.27, 8.616, 12.828], [-2.396, 4.594, 12.868], [-4.842, 8.486, 13.055], [2.067, 4.907, 13.05], [-5.984, 3.251, 13.063], [-2.486, 7.322, 13.07], [-0.165, 6.152, 13.114], [-8.295, 4.474, 13.148], [-3.649, 2.079, 13.152], [-1.352, 0.959, 13.193], [-2.95, 9.357, 14.712], [-6.41, 5.286, 14.728], [-0.622, 8.203, 14.748], [-4.121, 4.079, 14.782], [-1.781, 2.962, 14.806], [0.552, 1.824, 14.836], [-5.299, 10.458, 14.807], [1.679, 6.975, 14.828], [-4.174, 6.89, 15.101], [-0.696, 10.951, 15.124], [3.958, 8.661, 15.143], [-6.508, 8.008, 15.12], [-1.854, 5.723, 15.126], [-3.051, 12.065, 15.121], [0.458, 4.537, 15.175], [1.591, 9.692, 15.179], [2.302, 5.331, 16.916], [-8.134, 4.76, 16.888], [0.003, 6.536, 16.88], [-1.18, 1.282, 16.899], [-2.344, 7.656, 16.885], [-3.496, 2.445, 16.906], [-4.646, 8.867, 16.858], [-5.813, 3.597, 16.885], [1.051, 2.83, 17.245], [-4.755, 11.528, 17.213], [-1.287, 3.968, 17.209], [2.21, 8.044, 17.234], [-3.587, 5.163, 17.222], [-0.121, 9.207, 17.217], [-5.922, 6.283, 17.194], [-2.433, 10.365, 17.215], [0.585, 4.827, 18.946], [4.073, 8.878, 18.954], [-1.729, 5.991, 18.958], [1.749, 10.044, 18.962], [-4.047, 7.135, 18.945], [-0.571, 11.196, 18.95], [-6.356, 8.297, 18.95], [-2.882, 12.365, 18.951], [-0.662, 2.31, 19.307], [2.825, 6.389, 19.313], [-2.977, 3.485, 19.311], [0.487, 7.526, 19.302], [-5.298, 4.635, 19.294], [-1.818, 8.7, 19.302], [-7.624, 5.778, 19.298], [-4.134, 9.845, 19.283], [-1.117, 4.277, 21.063], [2.361, 8.369, 21.03], [-3.445, 5.468, 21.045], [0.057, 9.547, 21.058], [-5.768, 6.62, 21.062], [-2.276, 10.674, 21.051], [1.225, 3.193, 20.998], [-4.59, 11.828, 21.006], [-2.366, 1.799, 21.375], [1.114, 5.881, 21.344], [-4.698, 2.942, 21.348], [-1.226, 6.98, 21.398], [-7.009, 4.114, 21.361], [-3.541, 8.156, 21.377], [-0.042, 0.653, 21.374], [-5.867, 9.317, 21.385]]}}], "notes_on_the_results": {"notes": ["in cell 1 the two interfaces together are rich in the semiconductor's anions, as the search could choose among a face's endings and add atoms; a real contact with fewer to draw on could have another barrier", "the chemical potentials given are in the middle of the range that the two crystals allow; the search could add or remove atoms at those, as if from a reservoir, and the interface energy includes what that gained; had the two crystals been their only source, with pure elements left over, the same cells would give about 2.7 J/m², or less if those elements reacted in turn", "the calculated gap is 0.2 to 0.4 eV narrower than the measured one"]}, "run_times": ["structure search with the learned potential PET-MAD, 2 runs (141 to 184 atoms): 598 to 1,004 s each on 16 vCPUs (AMD EPYC).", "r²SCAN relaxation in our DFT code (184 atoms): 349 s on 60 vCPUs (AMD EPYC).", "r²SCAN single point in our DFT code (184 atoms): 850 s on 60 vCPUs (AMD EPYC)."]}